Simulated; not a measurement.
{"step": "Ru(acac)3* → Ru(acac)2* + acac*", "covered_by": "NH*, 9 in the cell, or 5.7 a nm²", "abbreviations": {"acac": "acetylacetonate, C5H7O2"}, "face": "Ru(0001)", "about": "Part of a network of reactions for the thermal atomic layer deposition of Ru on itself. The slab was cut from the crystal at rev-vdW-DF2's lattice (a = 2.711, c = 4.276 Å), and is 6.4 Å thick, with its lowest 50% of atoms held. In rev-vdW-DF2's tests of this slab with Cl, CO and an adatom, a finer k-mesh than the energies' moved an energy of adsorption by up to 0.01 eV (0.5%), a wider cell (where the site was the same) by 0.01 eV (0.6%), and more held layers by 0.07 eV (3.3%), where the percentages are of those energies' mean size.", "method": "Plane-wave PAW DFT in our DFT code. rev-vdW-DF2 made the structures and vibrations, from starts that learned potentials proposed, and r²SCAN+rVV10, optB88-vdW and RPBE are single points on those structures. optB88-vdW is close kin to rev-vdW-DF2, so their agreement shows little. RPBE has no dispersion, so it binds large fragments too weakly, to the slab and to each other. A star marks what is adsorbed. Energies are electronic, with no zero-point energy unless they say so. PET-MAD ran with D3 dispersion. The slab is Ru100, with its lowest 50 atoms held, in a cell of 1.59 nm² by 27.5 Å, with a dipole correction. Its k-mesh is 2×2 shifted for structures and 3×3 shifted for energies, which are extrapolated from a Gaussian smearing of 0.2 eV. Each energy had a search for lower electronic states. rev-vdW-DF2's also tested for a magnet, and the other methods have spin only where it found one. In a bond or a structure the slab's atoms are marked (s) and the layer's (l), and z is from the slab's highest atom under the layer alone. Atoms count as bonded within 1.22 times the sum of their covalent radii plus 0.1 Å, and hollows of different stacking aren't told apart. Wavenumbers are with the slab held still, so by the reduced mass the stretch of a bond to one of its atoms is too low, by up to about half where that atom is much the lighter. The layer is held still too, so the stretch of a heavy atom's bond to one of its light atoms can be several times too low. The layer's copies are spectators, and whatever the equation names is added to them. Every structure has that same count, which stay whole on the slab but are arranged anew, and its energy is taken against the layer alone, as its own search arranged it, which needn't be the lowest way. What is added can squeeze the spectators into the rest of a small cell, which can cost more than on a wide face at this coverage. Only a metal atom that is added, bare or in a complex, may bond to spectators, and not if one of its ligands is their like. Any other bond to one counts as another species, and so as another step. Whether such a layer would form, or last at a process's temperature, isn't tested here. Each reactant and product is at its lowest found, in a cell of its own with the whole layer. But Ru(acac)3* was sought by landing the free molecule, so a lower form may lie behind a barrier. A path may pass through such a form, and the values still count from the given one.", "the_layer_alone_in_rev-vdW-DF2": {"copies_by_their_bonds": {"N to 3 Ru": 9}}, "search": "The learned potential PET-MAD began 32 scans, tried tops in 96 further arrangements of the spectators, and refined the lowest. Another search began from a low pose of Ru(acac)3* that DFT had relaxed. DFT tried only the lowest few paths, and a lower one may exist. Moves between sites, of the spectators too, are taken to be faster than the step.", "known_errors": ["Against 15 barriers of small molecules on Ru, Rh, Ir and NiAl, derived from measurements (three are those of functionals that match molecular beams, one of them RPBE), the mean absolute error was 0.41 eV (46% of the mean size) in rev-vdW-DF2, 0.50 (55%) in r²SCAN+rVV10, 0.35 (39%) in optB88-vdW and 0.16 (18%) in RPBE. On average rev-vdW-DF2 put the 7 from the gas 0.56 eV (77%) too low, the 5 splittings on the surface 0.29 eV (31%) too low and the 3 recombinations 0.28 eV (22%) too high. In rev-vdW-DF2, 29 differences between them of over 0.2 eV (0.87 on average) were 58% off, and 86% had the right sign. So rev-vdW-DF2 missed our pass mark (0.2 eV and 25%, with differences under 50% off and 85% right in sign). RPBE met it. Trends between faces are barely tested. No measured case had a halogen, a precursor or a large ligand, or was on Mo or a silicide.", "In all 26 whole reactions that were checked against tabulated enthalpies (of metal halides, carbonyls and RuO₄), all four methods put the way from the gaseous precursor to the film too far uphill, by a mean 1.6 to 1.9 eV a molecule (47% to 57% of the mean size). Their spread doesn't show this error, and how it's shared among the steps is unknown.", "That check is of clean faces. Among spectators only two values were checked, water's binding among O on Ru and CO's barrier to burning among O on Rh (with 0.44 of a layer, against the measured 0.5), and the mean absolute error was 0.18 eV (20% of the mean size) in rev-vdW-DF2, 0.33 (37%) in r²SCAN+rVV10, 0.18 (21%) in optB88-vdW and 0.27 (30%) in RPBE. These are too few for a pass.", "A lower arrangement may exist. A fragment that is no step's reactant has seldom had such a start.", "Of 161 random states and tops on covered faces, a search twice as long from another seed found one lower by over 0.1 eV for 29 (18%), by 1.12 eV at most, and only a higher one for 25. It found one for 1 of the 2 that had none.", "In 14 random cases with no spin in the narrower cells, VASP's r²SCAN+rVV10 gave the saddles' heights over their two ends within 0.008 eV of this program's on average (1.0% of their mean size), and 0.04 eV at worst."], "outcome": "The top is a saddle that was converged on DFT's forces, with a negative curvature along its mode. DFT relaxations from its two sides gave the structures before and after it. Those could stop at 0.05 eV/Å, so either may be a shelf and no true minimum. It's the highest point of a path of several stages, not all of which DFT followed.", "top_above_the_reactants_eV": {"covered": {"rev-vdW-DF2": 0.71, "r²SCAN+rVV10": 0.89, "optB88-vdW": 0.73, "RPBE": 0.99, "range": "0.28 eV, 34% of their mean size (0.18 eV without RPBE)"}, "clean": {"rev-vdW-DF2": 0.41, "r²SCAN+rVV10": 0.45, "optB88-vdW": 0.37, "RPBE": 0.32}}, "top_above_the_free_molecule_eV": {"covered": {"rev-vdW-DF2": -1.4, "r²SCAN+rVV10": -1.81, "optB88-vdW": -1.35, "RPBE": 3.49, "range": "5.30 eV, 263% of their mean size (0.46 eV without RPBE)", "signs": "differ, but only by RPBE's"}, "clean": {"rev-vdW-DF2": -2.89, "r²SCAN+rVV10": -3.43, "optB88-vdW": -2.86, "RPBE": 1.33}}, "rise_of_the_top_from_the_clean_face_eV": {"rev-vdW-DF2": 1.49, "r²SCAN+rVV10": 1.62, "optB88-vdW": 1.51, "RPBE": 2.16, "range": "0.67 eV, 40% of their mean size (0.13 eV without RPBE)", "signs": "agree"}, "rates": {"about": "By transition-state theory, at kT/h over the highest in free energy of the top and the two sides, with no tunnelling, diffusion or count of equivalent paths. Where two fragments meet, a constant is per site, and is to be multiplied by both coverages. The adsorbate's atoms vibrate harmonically on a rigid slab, with imaginary modes and those under 50 cm⁻¹ raised to that, which understates the entropy of what is loosely bound. They leave out the layer's own vibrations and the entropy of its arrangements. The products apart have no energy here, so no rise to them is counted.", "°C": [200, 300, 400], "forward": {"rev-vdW-DF2_zero_point_change_to_the_top_eV": -0.04, "rev-vdW-DF2_prefactor_over_the_top_at_300_°C_per_s": "7.4e+11", "log10_rate_constant_per_s": {"rev-vdW-DF2": [4.7, 6.0, 6.9], "r²SCAN+rVV10": [2.7, 4.4, 5.5], "optB88-vdW": [4.5, 5.8, 6.7], "RPBE": [1.8, 3.6, 4.8], "range": [2.9, 2.4, 2.1], "range_without_RPBE": [2.0, 1.6, 1.4]}}, "from_the_gas": {"about": "Of an ideal gas that is trapped at every collision, and then either leaves or takes this step, on 15 sites a nm². It assumes a free way to where the path begins, which may be a ready hole in the layer, so the real chance may be orders of magnitude lower.", "collisions_per_site_and_s_at_10_Pa": [4000.0, 3700.0, 3400.0], "log10_chance_per_collision_if_the_way_in_is_free": {"rev-vdW-DF2": [0.0, 0.0, -0.1], "r²SCAN+rVV10": [0.0, 0.0, 0.0], "optB88-vdW": [0.0, 0.0, -0.2], "RPBE": [-46.6, -40.3, -35.8], "range": [46.6, 40.3, 35.8], "range_without_RPBE": [0.0, 0.0, 0.2]}}}, "in_rev-vdW-DF2": {"apart": {"Ru(acac)3*": "C to 1 Ru (×4); O to 1 Ru (×3)"}, "along_the_path": {"before": {"eV_against_the_top_on_the_structures_mesh": -0.33, "parting_Ru1–C34_Å": 2.15, "bonded": "Ru to 2 Ru; C to 1 Ru (×4); O to 1 Ru (×3); O to 2 Ru"}, "top": {"eV_against_the_top_on_the_structures_mesh": 0.0, "parting_Ru1–C34_Å": 2.49, "bonded": "Ru to 3 Ru; C to 1 Ru (×4); O to 1 Ru (×4)"}, "after": {"eV_against_the_top_on_the_structures_mesh": -0.44, "parting_Ru1–C34_Å": 3.54, "bonded": "Ru to 3 Ru; C to 1 Ru (×4); O to 1 Ru (×4); H to 1 Ru"}}, "at_the_top": {"bonds_to_the_slab_Å": {"Ru1–Ru(s)": [2.55, 2.75, 3.12], "C6–Ru(s)": [2.39], "O7–Ru(s)": [2.09], "C8–Ru(s)": [2.23], "C10–Ru(s)": [2.24], "O15–Ru(s)": [2.1], "O35–Ru(s)": [2.03], "C36–Ru(s)": [2.2], "O43–Ru(s)": [2.15]}, "own_bonds_Å": {"C2–C6": 1.51, "Ru1–O7": 2.12, "C6–O7": 1.37, "C6–C8": 1.42, "C8–C10": 1.48, "C10–C11": 1.52, "Ru1–O15": 2.23, "C10–O15": 1.39, "C16–C20": 1.51, "Ru1–O21": 2.04, "C20–O21": 1.29, "C20–C22": 1.4, "C22–C24": 1.4, "C24–C25": 1.51, "Ru1–O29": 2.12, "C24–O29": 1.28, "Ru1–C34": 2.49, "C30–C34": 1.53, "C34–O35": 1.36, "C34–C36": 1.5, "C36–C38": 1.45, "C38–C39": 1.5, "C38–O43": 1.27}, "bader_charge_e": -1.77, "bader_charges_e": {"Ru1": 0.91, "C2": 0.02, "C6": 0.47, "O7": -1.02, "C8": -0.11, "C10": 0.42, "C11": 0.03, "O15": -1.0, "C16": 0.01, "C20": 0.71, "O21": -1.1, "C22": -0.06, "C24": 0.75, "C25": 0.01, "O29": -1.1, "C30": 0.03, "C34": 0.49, "O35": -1.03, "C36": -0.2, "C38": 0.8, "C39": -0.01, "O43": -1.1}, "work_function_eV": {"the_layer_alone": 3.68, "with_it": 3.14}, "wavenumbers_cm-1": "184i 47 63 66 77 89 108 110 116 122 131 140 144 159 166 171 176 195 199 203 214 217 229 231 236 246 248 261 262 264 271 279 287 315 321 338 362 369 396 419 421 440 464 496 505 519 528 552 565 600 602 630 639 653 661 759 782 788 820 841 882 923 924 929 936 981 982 990 992 998 998 1003 1006 1011 1013 1047 1082 1105 1133 1171 1176 1185 1260 1271 1292 1321 1322 1331 1340 1342 1348 1387 1390 1404 1406 1412 1417 1419 1420 1421 1423 1430 1437 1441 1447 1481 1504 1519 2548 2887 2888 2892 2930 2936 2938 2942 2979 2986 2995 2999 3015 3021 3036 3038 3039 3040 3041 3088 3108", "to_the_nearest_spectators_Å": ["O21–H(l) 1.85", "H14–H(l) 2.06", "H12–H(l) 2.40"], "structure_Å": "Ru1 0.00 0.00 2.14; C2 1.78 -3.87 2.74; H3 2.77 -4.34 2.74; H4 1.05 -4.57 2.28; H5 1.45 -3.70 3.78; C6 1.80 -2.53 2.03; O7 0.53 -2.03 1.86; C8 3.03 -1.81 2.04; H9 3.85 -2.38 2.48; C10 3.30 -0.36 1.97; C11 4.24 0.14 3.06; H12 5.15 -0.48 3.10; H13 3.74 0.09 4.04; H14 4.55 1.17 2.87; O15 2.17 0.43 1.84; C16 -0.31 3.53 4.66; H17 -1.41 3.64 4.72; H18 0.04 4.22 3.87; H19 0.12 3.83 5.62; C20 0.03 2.10 4.31; O21 -0.35 1.74 3.13; C22 0.69 1.29 5.24; H23 1.00 1.75 6.18; C24 0.93 -0.08 5.07; C25 1.59 -0.88 6.16; H26 0.90 -1.64 6.54; H27 1.92 -0.25 7.00; H28 2.46 -1.41 5.75; O29 0.59 -0.75 4.04; C30 -2.52 -0.28 4.00; H31 -2.60 0.81 4.09; H32 -1.70 -0.63 4.63; H33 -3.47 -0.71 4.38; C34 -2.38 -0.62 2.52; O35 -3.32 0.11 1.87; C36 -2.37 -2.04 2.04; H37 -3.44 -2.41 1.88; C38 -1.71 -3.13 2.74; C39 -1.44 -3.16 4.22; H40 -0.61 -2.48 4.46; H41 -1.16 -4.19 4.50; H42 -2.32 -2.84 4.80; O43 -1.41 -4.20 2.13; Ru(s) -1.16 -0.07 -0.14; Ru(s) 1.56 0.01 -0.12; Ru(s) 0.17 2.28 0.02; Ru(s) 2.87 -2.40 -0.11; Ru(s) 0.21 -2.36 -0.18; Ru(s) 4.18 -0.11 -0.07; Ru(s) -3.76 -0.05 -0.11; Ru(s) -2.51 -2.35 -0.13; Ru(s) -1.18 -4.64 0.05; H(l) -1.20 3.05 2.14; H(l) 4.27 3.11 2.22; H(l) 7.10 -1.56 2.22"}}, "notes": ["On the clean face, the reactants are still whole on both sides of the saddle, so it only changes how they're bound.", "In RPBE the reactant lies above the free molecule at this structure, so barriers and rates from that state mean little there."], "doubts": ["The barrier to getting through the layer from the gas has no estimate here, and may be what limits this step."], "run_times": ["a search for a fragment's layers with the learned potential PET-MAD (162 atoms): 2,599 s on 16 vCPUs (AMD EPYC).", "anneals by molecular dynamics, and relaxations with a learned potential, and not DFT (118 atoms): 104 s on one shared H100.", "relaxations with a learned potential, and not DFT (118 atoms): 1 s on one shared H100.", "rev-vdW-DF2 relaxation of a slab in our DFT code, 4 runs (118 atoms): 101 to 317 s each on 16 vCPUs (AMD EPYC, Intel Xeon).", "rev-vdW-DF2 single point on a slab in our DFT code, with a search for lower electronic states, 3 runs (118 atoms): 50 to 2,722 s each on 16 vCPUs (AMD EPYC, Intel Xeon).", "a search for a fragment's poses with the learned potential PET-MAD (143 atoms): 813 s on 16 vCPUs (AMD EPYC).", "a search for a step's saddles with the learned potential PET-MAD, 4 runs (143 to 161 atoms): 2,295 to 5,641 s each on 16 vCPUs (AMD EPYC, Intel Xeon).", "a search for a fragment's poses among spectators with the learned potential PET-MAD (161 atoms): 1,049 s on 16 vCPUs (AMD EPYC).", "rev-vdW-DF2 search for a saddle and its ends in our DFT code, with the learned potential PET-MAD choosing the steps, 4 runs (161 atoms): 1,898 to 30,217 s each on 16 vCPUs (AMD EPYC, Intel Xeon).", "r²SCAN+rVV10 single point on a slab in our DFT code, with a search for lower electronic states, 2 runs (118 to 161 atoms): 401 to 849 s each on 16 vCPUs (AMD EPYC, Intel Xeon).", "optB88-vdW single point on a slab in our DFT code, with a search for lower electronic states, 2 runs (118 to 161 atoms): 131 to 706 s each on 16 vCPUs (AMD EPYC, Intel Xeon).", "RPBE single point on a slab in our DFT code, with a search for lower electronic states, 2 runs (118 to 161 atoms): 74 to 176 s each on 16 vCPUs (AMD EPYC, Intel Xeon).", "rev-vdW-DF2 relaxation of a held top in our DFT code, with the learned potential PET-MAD choosing the steps (161 atoms): 186 s on 16 vCPUs (AMD EPYC).", "a run of our DFT code that needed more memory (161 atoms): 1,662 s on 16 vCPUs (Intel Xeon).", "rev-vdW-DF2 single point on a slab in our DFT code, with a search for lower electronic states (161 atoms): 661 s on 32 vCPUs (Intel Xeon).", "rev-vdW-DF2 force constants of an adsorbate by finite differences in our DFT code, 8 runs (161 atoms): 1,357 to 4,703 s each on 16 vCPUs (AMD EPYC, Intel Xeon)."]}